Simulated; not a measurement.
{"material": "amorphous Sc₀.₇Y₀.₃O₁.₅ on GaN", "family": "amorphous insulators on GaN and silicon carbide", "design": {"channel": "GaN", "host": "Sc", "guest": "Y", "share": 0.3, "nitrogen": 0}, "what": "one periodic stack of amorphous Sc₀.₇Y₀.₃O₁.₅ and GaN(0001), with two interfaces", "formula": "Ga120Sc31Y13H18N120O75", "method": "Quenched from the melt with the learned potential PET-MAD, and partly relaxed in r²SCAN with the channel's inner planes held. The barriers use this stack's line-up, HSE06 edges for the channel, and dielectric-dependent PBE0 edges for the vibrating glass. The channel is two mirrored halves, whose backs are capped with hydrogen and face each other across a gap.", "check_against_measurements": {"summary": "Barriers for holes were compared with 18 photoemission values from three groups, mostly of simple oxides on GaN. A change of insulator within one group's values was 0.63 eV off, against 1.03 eV for predicting no change, but among the metal oxides alone it was hardly better than predicting no change. Barriers for electrons failed the same check (1.6 eV off, no better than no change), and oxynitrides, the interface's own dipole and the other properties are unchecked.", "properties": {"barrier for holes": {"bar": "missed, with an error in a change of 0.63 eV, where 0.5 was allowed and predicting no change gives 1.03", "least_change_taken_as_resolved": "0.65 eV"}}, "failed": {"barrier for electrons": "an error in a change of 1.63 eV, against a bar of 0.50 and 1.60 for predicting no change"}}, "known_limit": "Against 12 measured cases on GaN and SiC, ten of this method's conduction edges were within about 0.8 eV, as often high as low. MgO's was about 3 eV too low, and that of an oxide of Al and Ti 1.5 eV too high. So a change in the barrier for electrons between insulators was no better than predicting none.", "caveats": ["By our own rule, a cell is partly crystallised if its cations' strongest Bragg peak is over half a perfect crystal's. Glassy ones have 0.15 to 0.4 of it, and some lie between.", "The hybrid's gaps of these glasses can miss those of real films by about 2 eV either way. Silica's is 9.9 eV against a measured 8.9 (Afanas'ev and Stesmans, 2000), and MgO's barriers on GaN are 2.3 eV for holes and 0.1 for electrons, against a measured 1.2 and 2.8 (Supardan and colleagues, 2019)."], "quench_ps": 13.8, "partly_crystallised": false, "strongest_bragg_peak_of_the_cations": 0.447, "barriers_ev": {"electrons": 2.109, "holes": 0.561}, "r2scan_gap_at_one_k_point_ev": 2.215, "largest_force_left_ev_angstrom": 0.111, "structure_from_learned_potential": {"lattice_angstrom": [[9.567, 5.524, 0.0], [-9.567, 5.524, 0.0], [0.0, 0.0, 47.118]], "sites_fractional": [["Ga", 0.0005, 0.5056, 0.5963], ["Ga", 0.1705, 0.8376, 0.596], ["Ga", 0.9991, 0.0088, 0.5946], ["Ga", 0.1662, 0.3384, 0.5966], ["Ga", 0.3319, 0.6696, 0.5971], ["Ga", 0.3307, 0.1683, 0.597], ["Ga", 0.5011, 0.5028, 0.5875], ["Ga", 0.6683, 0.841, 0.5963], ["Ga", 0.5, 0.0058, 0.5962], ["Ga", 0.6713, 0.3359, 0.5933], ["Ga", 0.8308, 0.6656, 0.5935], ["Ga", 0.8329, 0.17, 0.5961], ["N", 0.1686, 0.6704, 0.582], ["N", 0.3338, 0.0049, 0.5821], ["N", 0.1678, 0.1735, 0.5819], ["N", 0.3334, 0.5038, 0.5823], ["N", 0.498, 0.8357, 0.5829], ["N", 0.4995, 0.3341, 0.582], ["N", 0.6659, 0.6726, 0.5813], ["N", 0.8323, 0.0043, 0.5813], ["N", 0.6666, 0.1663, 0.581], ["N", 0.8365, 0.5039, 0.5803], ["N", 0.0008, 0.8385, 0.5829], ["N", 0.0003, 0.3374, 0.5825], ["Ga", 0.1667, 0.6671, 0.5407], ["Ga", 0.3337, 0.0004, 0.5407], ["Ga", 0.167, 0.1677, 0.5406], ["Ga", 0.3308, 0.5004, 0.5398], ["Ga", 0.4996, 0.8338, 0.5411], ["Ga", 0.4995, 0.3309, 0.5396], ["Ga", 0.6685, 0.6697, 0.5393], ["Ga", 0.8332, 0.0009, 0.5402], ["Ga", 0.6667, 0.1654, 0.5401], ["Ga", 0.8347, 0.5004, 0.5397], ["Ga", 0.0011, 0.8347, 0.5408], ["Ga", 0.9995, 0.3336, 0.5409], ["N", 0.0, 0.5, 0.5268], ["N", 0.1667, 0.8333, 0.5268], ["N", 0.0, 0.0, 0.5268], ["N", 0.1667, 0.3333, 0.5268], ["N", 0.3333, 0.6667, 0.5268], ["N", 0.3333, 0.1667, 0.5268], ["N", 0.5, 0.5, 0.5268], ["N", 0.6667, 0.8333, 0.5268], ["N", 0.5, 0.0, 0.5268], ["N", 0.6667, 0.3333, 0.5268], ["N", 0.8333, 0.6667, 0.5268], ["N", 0.8333, 0.1667, 0.5268], ["Ga", 0.0, 0.5, 0.4852], ["Ga", 0.1667, 0.8333, 0.4852], ["Ga", 0.0, 0.0, 0.4852], ["Ga", 0.1667, 0.3333, 0.4852], ["Ga", 0.3333, 0.6667, 0.4852], ["Ga", 0.3333, 0.1667, 0.4852], ["Ga", 0.5, 0.5, 0.4852], ["Ga", 0.6667, 0.8333, 0.4852], ["Ga", 0.5, 0.0, 0.4852], ["Ga", 0.6667, 0.3333, 0.4852], ["Ga", 0.8333, 0.6667, 0.4852], ["Ga", 0.8333, 0.1667, 0.4852], ["N", 0.1667, 0.6667, 0.4717], ["N", 0.3333, 1.0, 0.4717], ["N", 0.1667, 0.1667, 0.4717], ["N", 0.3333, 0.5, 0.4717], ["N", 0.5, 0.8333, 0.4717], ["N", 0.5, 0.3333, 0.4717], ["N", 0.6667, 0.6667, 0.4717], ["N", 0.8333, 1.0, 0.4717], ["N", 0.6667, 0.1667, 0.4717], ["N", 0.8333, 0.5, 0.4717], ["N", 0.0, 0.8333, 0.4717], ["N", 1.0, 0.3333, 0.4717], ["Ga", 0.1667, 0.6667, 0.4301], ["Ga", 0.3333, 1.0, 0.4301], ["Ga", 0.1667, 0.1667, 0.4301], ["Ga", 0.3333, 0.5, 0.4301], ["Ga", 0.5, 0.8333, 0.4301], ["Ga", 0.5, 0.3333, 0.4301], ["Ga", 0.6667, 0.6667, 0.4301], ["Ga", 0.8333, 1.0, 0.4301], ["Ga", 0.6667, 0.1667, 0.4301], ["Ga", 0.8333, 0.5, 0.4301], ["Ga", 0.0, 0.8333, 0.4301], ["Ga", 1.0, 0.3333, 0.4301], ["N", 0.0, 0.5, 0.4165], ["N", 0.1667, 0.8333, 0.4165], ["N", 0.0, 0.0, 0.4165], ["N", 0.1667, 0.3333, 0.4165], ["N", 0.3333, 0.6667, 0.4165], ["N", 0.3333, 0.1667, 0.4165], ["N", 0.5, 0.5, 0.4165], ["N", 0.6667, 0.8333, 0.4165], ["N", 0.5, 0.0, 0.4165], ["N", 0.6667, 0.3333, 0.4165], ["N", 0.8333, 0.6667, 0.4165], ["N", 0.8333, 0.1667, 0.4165], ["Ga", 0.0, 0.5, 0.375], ["Ga", 0.1667, 0.8333, 0.375], ["Ga", 0.0, 0.0, 0.375], ["Ga", 0.1667, 0.3333, 0.375], ["Ga", 0.3333, 0.6667, 0.375], ["Ga", 0.3333, 0.1667, 0.375], ["Ga", 0.5, 0.5, 0.375], ["Ga", 0.6667, 0.8333, 0.375], ["Ga", 0.5, 0.0, 0.375], ["Ga", 0.6667, 0.3333, 0.375], ["Ga", 0.8333, 0.6667, 0.375], ["Ga", 0.8333, 0.1667, 0.375], ["N", 0.1667, 0.6667, 0.3614], ["N", 0.3333, 1.0, 0.3614], ["N", 0.1667, 0.1667, 0.3614], ["N", 0.3333, 0.5, 0.3614], ["N", 0.5, 0.8333, 0.3614], ["N", 0.5, 0.3333, 0.3614], ["N", 0.6667, 0.6667, 0.3614], ["N", 0.8333, 1.0, 0.3614], ["N", 0.6667, 0.1667, 0.3614], ["N", 0.8333, 0.5, 0.3614], ["N", 0.0, 0.8333, 0.3614], ["N", 1.0, 0.3333, 0.3614], ["H", 0.3333, 1.0, 0.3398], ["H", 0.1667, 0.1667, 0.3398], ["H", 0.3333, 0.5, 0.3398], ["H", 0.5, 0.8333, 0.3398], ["H", 0.6667, 0.6667, 0.3398], ["H", 0.6667, 0.1667, 0.3398], ["H", 0.8333, 0.5, 0.3398], ["H", 0.0, 0.8333, 0.3398], ["H", 1.0, 0.3333, 0.3398], ["Ga", 0.004, 0.5017, 0.9974], ["Ga", 0.1691, 0.8357, 0.998], ["Ga", 0.0028, 0.9993, 0.9999], ["Ga", 0.1616, 0.3288, 0.9999], ["Ga", 0.3362, 0.67, 0.9995], ["Ga", 0.3367, 0.1701, 0.9978], ["Ga", 0.5014, 0.4966, 0.9986], ["Ga", 0.6699, 0.8367, 0.008], ["Ga", 0.4991, 0.0031, 0.001], ["Ga", 0.6719, 0.3361, 0.9976], ["Ga", 0.8402, 0.6705, 0.9984], ["Ga", 0.8344, 0.1754, 0.0044], ["N", 0.1696, 0.6694, 0.0125], ["N", 0.3322, 0.0025, 0.0133], ["N", 0.1694, 0.1656, 0.0135], ["N", 0.334, 0.4991, 0.012], ["N", 0.5021, 0.8364, 0.0143], ["N", 0.5044, 0.3342, 0.0125], ["N", 0.6691, 0.6672, 0.0125], ["N", 0.8369, 0.0044, 0.0145], ["N", 0.6637, 0.1697, 0.0148], ["N", 0.8365, 0.5018, 0.0123], ["N", 0.0028, 0.8341, 0.0136], ["N", 0.0043, 0.3406, 0.0149], ["Ga", 0.1662, 0.667, 0.0543], ["Ga", 0.332, 0.0004, 0.0546], ["Ga", 0.1679, 0.1666, 0.0548], ["Ga", 0.3333, 0.4996, 0.0543], ["Ga", 0.4982, 0.8337, 0.0562], ["Ga", 0.5006, 0.3325, 0.0543], ["Ga", 0.6672, 0.6642, 0.0554], ["Ga", 0.8361, 0.0021, 0.0565], ["Ga", 0.6654, 0.1677, 0.0556], ["Ga", 0.8339, 0.4995, 0.0541], ["Ga", 0.0009, 0.8332, 0.0547], ["Ga", 0.0021, 0.3362, 0.0556], ["N", 0.0, 0.5, 0.0687], ["N", 0.1667, 0.8333, 0.0687], ["N", 0.0, 0.0, 0.0687], ["N", 0.1667, 0.3333, 0.0687], ["N", 0.3333, 0.6667, 0.0687], ["N", 0.3333, 0.1667, 0.0687], ["N", 0.5, 0.5, 0.0687], ["N", 0.6667, 0.8333, 0.0687], ["N", 0.5, 0.0, 0.0687], ["N", 0.6667, 0.3333, 0.0687], ["N", 0.8333, 0.6667, 0.0687], ["N", 0.8333, 0.1667, 0.0687], ["Ga", 0.0, 0.5, 0.1102], ["Ga", 0.1667, 0.8333, 0.1102], ["Ga", 0.0, 0.0, 0.1102], ["Ga", 0.1667, 0.3333, 0.1102], ["Ga", 0.3333, 0.6667, 0.1102], ["Ga", 0.3333, 0.1667, 0.1102], ["Ga", 0.5, 0.5, 0.1102], ["Ga", 0.6667, 0.8333, 0.1102], ["Ga", 0.5, 0.0, 0.1102], ["Ga", 0.6667, 0.3333, 0.1102], ["Ga", 0.8333, 0.6667, 0.1102], ["Ga", 0.8333, 0.1667, 0.1102], ["N", 0.1667, 0.6667, 0.1238], ["N", 0.3333, 1.0, 0.1238], ["N", 0.1667, 0.1667, 0.1238], ["N", 0.3333, 0.5, 0.1238], ["N", 0.5, 0.8333, 0.1238], ["N", 0.5, 0.3333, 0.1238], ["N", 0.6667, 0.6667, 0.1238], ["N", 0.8333, 1.0, 0.1238], ["N", 0.6667, 0.1667, 0.1238], ["N", 0.8333, 0.5, 0.1238], ["N", 0.0, 0.8333, 0.1238], ["N", 1.0, 0.3333, 0.1238], ["Ga", 0.1667, 0.6667, 0.1654], ["Ga", 0.3333, 1.0, 0.1654], ["Ga", 0.1667, 0.1667, 0.1654], ["Ga", 0.3333, 0.5, 0.1654], ["Ga", 0.5, 0.8333, 0.1654], ["Ga", 0.5, 0.3333, 0.1654], ["Ga", 0.6667, 0.6667, 0.1654], ["Ga", 0.8333, 1.0, 0.1654], ["Ga", 0.6667, 0.1667, 0.1654], ["Ga", 0.8333, 0.5, 0.1654], ["Ga", 0.0, 0.8333, 0.1654], ["Ga", 1.0, 0.3333, 0.1654], ["N", 0.0, 0.5, 0.1789], ["N", 0.1667, 0.8333, 0.1789], ["N", 0.0, 0.0, 0.1789], ["N", 0.1667, 0.3333, 0.1789], ["N", 0.3333, 0.6667, 0.1789], ["N", 0.3333, 0.1667, 0.1789], ["N", 0.5, 0.5, 0.1789], ["N", 0.6667, 0.8333, 0.1789], ["N", 0.5, 0.0, 0.1789], ["N", 0.6667, 0.3333, 0.1789], ["N", 0.8333, 0.6667, 0.1789], ["N", 0.8333, 0.1667, 0.1789], ["Ga", 0.0, 0.5, 0.2205], ["Ga", 0.1667, 0.8333, 0.2205], ["Ga", 0.0, 0.0, 0.2205], ["Ga", 0.1667, 0.3333, 0.2205], ["Ga", 0.3333, 0.6667, 0.2205], ["Ga", 0.3333, 0.1667, 0.2205], ["Ga", 0.5, 0.5, 0.2205], ["Ga", 0.6667, 0.8333, 0.2205], ["Ga", 0.5, 0.0, 0.2205], ["Ga", 0.6667, 0.3333, 0.2205], ["Ga", 0.8333, 0.6667, 0.2205], ["Ga", 0.8333, 0.1667, 0.2205], ["N", 0.1667, 0.6667, 0.2341], ["N", 0.3333, 1.0, 0.2341], ["N", 0.1667, 0.1667, 0.2341], ["N", 0.3333, 0.5, 0.2341], ["N", 0.5, 0.8333, 0.2341], ["N", 0.5, 0.3333, 0.2341], ["N", 0.6667, 0.6667, 0.2341], ["N", 0.8333, 1.0, 0.2341], ["N", 0.6667, 0.1667, 0.2341], ["N", 0.8333, 0.5, 0.2341], ["N", 0.0, 0.8333, 0.2341], ["N", 1.0, 0.3333, 0.2341], ["H", 0.3333, 1.0, 0.2557], ["H", 0.1667, 0.1667, 0.2557], ["H", 0.3333, 0.5, 0.2557], ["H", 0.5, 0.8333, 0.2557], ["H", 0.6667, 0.6667, 0.2557], ["H", 0.6667, 0.1667, 0.2557], ["H", 0.8333, 0.5, 0.2557], ["H", 0.0, 0.8333, 0.2557], ["H", 1.0, 0.3333, 0.2557], ["Sc", 0.0393, 0.3929, 0.7758], ["O", 0.1615, 0.9597, 0.8555], ["Y", 0.3366, 0.4949, 0.8773], ["Y", 0.9417, 0.4825, 0.7209], ["O", 0.1896, 0.3435, 0.7735], ["O", 0.2796, 0.3343, 0.6874], ["Sc", 0.673, 0.1838, 0.6584], ["Sc", 0.6605, 0.1393, 0.9412], ["Sc", 0.5396, 0.3263, 0.715], ["O", 0.6558, 0.8599, 0.7374], ["O", 0.0383, 0.1563, 0.907], ["O", 0.7469, 0.0428, 0.921], ["O", 0.6726, 0.8626, 0.6348], ["O", 0.4893, 0.6905, 0.6861], ["Y", 0.9792, 0.8333, 0.6524], ["O", 0.9689, 0.9775, 0.9614], ["Sc", 0.4013, 0.4151, 0.7746], ["O", 0.6271, 0.5185, 0.6939], ["O", 0.5766, 0.4491, 0.7982], ["O", 0.8598, 0.6798, 0.9596], ["O", 0.1691, 0.835, 0.6355], ["O", 0.016, 0.5178, 0.6351], ["O", 0.333, 0.6654, 0.6368], ["O", 0.535, 0.6595, 0.8999], ["O", 0.3334, 0.8699, 0.9054], ["O", 0.3605, 0.7565, 0.7522], ["Y", 0.483, 0.9162, 0.7203], ["O", 0.5297, 0.1503, 0.911], ["Sc", 0.9278, 0.1197, 0.9444], ["O", 0.84, 0.3531, 0.6811], ["O", 0.9891, 0.0207, 0.6341], ["Sc", 0.3321, 0.0014, 0.9351], ["O", 0.9843, 0.0707, 0.849], ["Y", 0.9704, 0.8642, 0.8267], ["O", 0.1236, 0.8122, 0.8085], ["Sc", 0.0052, 0.8514, 0.9325], ["Sc", 0.8652, 0.5381, 0.9361], ["O", 0.5008, 0.0151, 0.6357], ["Sc", 0.3226, 0.5151, 0.6707], ["O", 0.716, 0.5015, 0.9058], ["Sc", 0.8341, 0.8896, 0.7646], ["O", 0.3629, 0.9749, 0.7822], ["O", 0.9686, 0.0151, 0.7958], ["Sc", 0.1951, 0.7678, 0.7718], ["O", 0.8257, 0.1908, 0.9665], ["Sc", 0.6978, 0.6509, 0.8847], ["O", 0.1793, 0.0274, 0.9151], ["O", 0.8381, 0.8495, 0.6851], ["O", 0.996, 0.1801, 0.6814], ["Sc", 0.1596, 0.6793, 0.6623], ["O", 0.3663, 0.6978, 0.9611], ["O", 0.6902, 0.3347, 0.6307], ["Sc", 0.511, 0.7352, 0.769], ["Sc", 0.3122, 0.9906, 0.8218], ["Sc", 0.2069, 0.7807, 0.8732], ["O", 0.4316, 0.086, 0.7207], ["Sc", 0.7228, 0.5631, 0.7643], ["O", 0.1478, 0.8534, 0.7402], ["Sc", 0.4593, 0.6146, 0.9388], ["O", 0.0133, 0.5132, 0.9581], ["O", 0.3052, 0.1997, 0.7994], ["O", 0.3467, 0.1873, 0.9579], ["O", 0.5418, 0.5166, 0.853], ["O", 0.5545, 0.582, 0.7501], ["Sc", 0.4514, 0.3236, 0.8327], ["Sc", 0.5021, 0.8383, 0.6564], ["Sc", 0.6564, 0.7029, 0.7095], ["O", 0.9804, 0.3203, 0.7374], ["O", 0.174, 0.3536, 0.6361], ["Sc", 0.5139, 0.0427, 0.8722], ["O", 0.4733, 0.1658, 0.8457], ["Y", 0.351, 0.0423, 0.6696], ["O", 0.1478, 0.5111, 0.6847], ["O", 0.7635, 0.7859, 0.8497], ["O", 0.2118, 0.6069, 0.8801], ["Y", 0.1234, 0.247, 0.724], ["O", 0.0269, 0.6862, 0.9115], ["O", 0.8367, 0.1766, 0.6357], ["O", 0.2542, 0.2996, 0.8463], ["O", 0.5101, 0.4919, 0.9593], ["O", 0.8105, 0.6535, 0.6318], ["O", 0.1422, 0.0044, 0.6825], ["Y", 0.7592, 0.4925, 0.6635], ["O", 0.3714, 0.8873, 0.8478], ["Y", 0.1926, 0.6405, 0.9291], ["O", 0.4929, 0.014, 0.9624], ["Sc", 0.1664, 0.1228, 0.8763], ["O", 0.342, 0.8412, 0.682], ["Sc", 0.123, 0.2104, 0.8116], ["O", 0.9599, 0.2605, 0.8079], ["O", 0.6871, 0.0428, 0.8588], ["Sc", 0.6237, 0.6507, 0.8189], ["Y", 0.7989, 0.0541, 0.8203], ["O", 0.3478, 0.3027, 0.8985], ["O", 0.3689, 0.292, 0.7396], ["O", 0.8526, 0.8239, 0.9051], ["O", 0.0383, 0.5653, 0.764], ["Sc", 0.1634, 0.1829, 0.6584], ["Sc", 0.2203, 0.2452, 0.9327], ["O", 0.7278, 0.4201, 0.7378], ["Y", 0.2844, 0.0745, 0.7548], ["O", 0.6487, 0.0066, 0.6816], ["Sc", 0.8237, 0.0067, 0.6644], ["O", 0.2778, 0.4782, 0.9229], ["O", 0.176, 0.8481, 0.9589], ["O", 0.1138, 0.2743, 0.963], ["O", 0.6887, 0.3416, 0.9573], ["O", 0.3091, 0.1625, 0.6354], ["O", 0.0358, 0.0315, 0.7389], ["O", 0.6736, 0.8679, 0.7945], ["O", 0.5508, 0.2458, 0.6776], ["O", 0.8049, 0.7193, 0.7938], ["Sc", 0.0098, 0.8666, 0.7157], ["O", 0.4351, 0.5899, 0.8], ["Sc", 0.9962, 0.3486, 0.659], ["Y", 0.8252, 0.985, 0.8846], ["Y", 0.5323, 0.3433, 0.9262], ["O", 0.8307, 0.7384, 0.7377], ["O", 0.987, 0.6733, 0.6848]]}, "structure_after_r2scan": {"lattice_angstrom": [[9.567, 5.524, 0.0], [-9.567, 5.524, 0.0], [0.0, 0.0, 47.118]], "sites_fractional": [["Ga", 0.9987, 0.502, 0.5965], ["Ga", 0.1685, 0.8341, 0.5963], ["Ga", 0.9967, 0.0049, 0.595], ["Ga", 0.1645, 0.3348, 0.5969], ["Ga", 0.3299, 0.6659, 0.5972], ["Ga", 0.3285, 0.1645, 0.5973], ["Ga", 0.4997, 0.5003, 0.5881], ["Ga", 0.6663, 0.8377, 0.5964], ["Ga", 0.4979, 0.0022, 0.5965], ["Ga", 0.6698, 0.3326, 0.5937], ["Ga", 0.8282, 0.6613, 0.594], ["Ga", 0.8308, 0.1665, 0.5962], ["N", 0.1667, 0.6674, 0.5822], ["N", 0.3319, 0.0016, 0.5822], ["N", 0.1657, 0.17, 0.5821], ["N", 0.3315, 0.5005, 0.5823], ["N", 0.4961, 0.8326, 0.5829], ["N", 0.4979, 0.3313, 0.5822], ["N", 0.6647, 0.6699, 0.5813], ["N", 0.8307, 0.0014, 0.5814], ["N", 0.6648, 0.163, 0.5812], ["N", 0.8347, 0.5005, 0.5805], ["N", 0.9987, 0.8348, 0.5831], ["N", 0.9988, 0.3342, 0.5826], ["Ga", 0.1665, 0.6668, 0.5409], ["Ga", 0.3334, 1.0, 0.541], ["Ga", 0.1667, 0.1674, 0.5409], ["Ga", 0.3307, 0.5002, 0.54], ["Ga", 0.4992, 0.8335, 0.5413], ["Ga", 0.4994, 0.3307, 0.5399], ["Ga", 0.6683, 0.6694, 0.5395], ["Ga", 0.8331, 0.0007, 0.5405], ["Ga", 0.6665, 0.165, 0.5404], ["Ga", 0.8345, 0.5001, 0.5399], ["Ga", 0.0008, 0.8342, 0.5411], ["Ga", 0.9993, 0.3333, 0.5411], ["N", 0.0, 0.5, 0.5268], ["N", 0.1667, 0.8333, 0.5268], ["N", 0.0, 0.0, 0.5268], ["N", 0.1667, 0.3333, 0.5268], ["N", 0.3333, 0.6667, 0.5268], ["N", 0.3333, 0.1667, 0.5268], ["N", 0.5, 0.5, 0.5268], ["N", 0.6667, 0.8333, 0.5268], ["N", 0.5, 0.0, 0.5268], ["N", 0.6667, 0.3333, 0.5268], ["N", 0.8333, 0.6667, 0.5268], ["N", 0.8333, 0.1667, 0.5268], ["Ga", 0.0, 0.5, 0.4852], ["Ga", 0.1667, 0.8333, 0.4852], ["Ga", 0.0, 0.0, 0.4852], ["Ga", 0.1667, 0.3333, 0.4852], ["Ga", 0.3333, 0.6667, 0.4852], ["Ga", 0.3333, 0.1667, 0.4852], ["Ga", 0.5, 0.5, 0.4852], ["Ga", 0.6667, 0.8333, 0.4852], ["Ga", 0.5, 0.0, 0.4852], ["Ga", 0.6667, 0.3333, 0.4852], ["Ga", 0.8333, 0.6667, 0.4852], ["Ga", 0.8333, 0.1667, 0.4852], ["N", 0.1667, 0.6667, 0.4717], ["N", 0.3333, 1.0, 0.4717], ["N", 0.1667, 0.1667, 0.4717], ["N", 0.3333, 0.5, 0.4717], ["N", 0.5, 0.8333, 0.4717], ["N", 0.5, 0.3333, 0.4717], ["N", 0.6667, 0.6667, 0.4717], ["N", 0.8333, 1.0, 0.4717], ["N", 0.6667, 0.1667, 0.4717], ["N", 0.8333, 0.5, 0.4717], ["N", 0.0, 0.8333, 0.4717], ["N", 1.0, 0.3333, 0.4717], ["Ga", 0.1667, 0.6667, 0.4301], ["Ga", 0.3333, 1.0, 0.4301], ["Ga", 0.1667, 0.1667, 0.4301], ["Ga", 0.3333, 0.5, 0.4301], ["Ga", 0.5, 0.8333, 0.4301], ["Ga", 0.5, 0.3333, 0.4301], ["Ga", 0.6667, 0.6667, 0.4301], ["Ga", 0.8333, 1.0, 0.4301], ["Ga", 0.6667, 0.1667, 0.4301], ["Ga", 0.8333, 0.5, 0.4301], ["Ga", 0.0, 0.8333, 0.4301], ["Ga", 1.0, 0.3333, 0.4301], ["N", 0.0, 0.5, 0.4165], ["N", 0.1667, 0.8333, 0.4165], ["N", 0.0, 0.0, 0.4165], ["N", 0.1667, 0.3333, 0.4165], ["N", 0.3333, 0.6667, 0.4165], ["N", 0.3333, 0.1667, 0.4165], ["N", 0.5, 0.5, 0.4165], ["N", 0.6667, 0.8333, 0.4165], ["N", 0.5, 0.0, 0.4165], ["N", 0.6667, 0.3333, 0.4165], ["N", 0.8333, 0.6667, 0.4165], ["N", 0.8333, 0.1667, 0.4165], ["Ga", 0.0, 0.5, 0.375], ["Ga", 0.1667, 0.8333, 0.375], ["Ga", 0.0, 0.0, 0.375], ["Ga", 0.1667, 0.3333, 0.375], ["Ga", 0.3333, 0.6667, 0.375], ["Ga", 0.3333, 0.1667, 0.375], ["Ga", 0.5, 0.5, 0.375], ["Ga", 0.6667, 0.8333, 0.375], ["Ga", 0.5, 0.0, 0.375], ["Ga", 0.6667, 0.3333, 0.375], ["Ga", 0.8333, 0.6667, 0.375], ["Ga", 0.8333, 0.1667, 0.375], ["N", 0.1667, 0.6667, 0.3614], ["N", 0.3333, 1.0, 0.3614], ["N", 0.1667, 0.1667, 0.3614], ["N", 0.3333, 0.5, 0.3614], ["N", 0.5, 0.8333, 0.3614], ["N", 0.5, 0.3333, 0.3614], ["N", 0.6667, 0.6667, 0.3614], ["N", 0.8333, 1.0, 0.3614], ["N", 0.6667, 0.1667, 0.3614], ["N", 0.8333, 0.5, 0.3614], ["N", 0.0, 0.8333, 0.3614], ["N", 1.0, 0.3333, 0.3614], ["H", 0.3333, 1.0, 0.3398], ["H", 0.1667, 0.1667, 0.3398], ["H", 0.3333, 0.5, 0.3398], ["H", 0.5, 0.8333, 0.3398], ["H", 0.6667, 0.6667, 0.3398], ["H", 0.6667, 0.1667, 0.3398], ["H", 0.8333, 0.5, 0.3398], ["H", 0.0, 0.8333, 0.3398], ["H", 1.0, 0.3333, 0.3398], ["Ga", 0.0025, 0.4986, 0.9977], ["Ga", 0.168, 0.8313, 0.9981], ["Ga", 0.0042, 0.9975, 0.9993], ["Ga", 0.1611, 0.3259, 0.999], ["Ga", 0.3352, 0.6674, 0.9997], ["Ga", 0.3366, 0.1651, 0.9988], ["Ga", 0.4991, 0.4929, 0.9987], ["Ga", 0.6685, 0.8338, 0.0078], ["Ga", 0.4988, 0.9997, 0.0012], ["Ga", 0.6705, 0.333, 0.9978], ["Ga", 0.8387, 0.667, 0.9985], ["Ga", 0.8336, 0.1731, 0.0041], ["N", 0.1681, 0.6658, 0.0129], ["N", 0.3314, 0.9978, 0.0137], ["N", 0.1696, 0.1637, 0.0135], ["N", 0.3325, 0.4961, 0.0121], ["N", 0.5015, 0.8338, 0.0147], ["N", 0.5036, 0.3313, 0.0129], ["N", 0.6678, 0.6643, 0.0125], ["N", 0.8373, 0.0018, 0.0139], ["N", 0.6633, 0.1673, 0.0149], ["N", 0.8352, 0.4991, 0.0125], ["N", 0.0019, 0.8319, 0.0134], ["N", 0.0041, 0.3374, 0.0147], ["Ga", 0.166, 0.6665, 0.0542], ["Ga", 0.3319, 0.9997, 0.0547], ["Ga", 0.1677, 0.1666, 0.0546], ["Ga", 0.3327, 0.4989, 0.0541], ["Ga", 0.4981, 0.8335, 0.0562], ["Ga", 0.5006, 0.3322, 0.0543], ["Ga", 0.667, 0.6637, 0.0553], ["Ga", 0.8362, 0.002, 0.056], ["Ga", 0.6652, 0.1675, 0.0556], ["Ga", 0.8337, 0.4991, 0.054], ["Ga", 0.0009, 0.8331, 0.0545], ["Ga", 0.0023, 0.336, 0.0553], ["N", 0.0, 0.5, 0.0687], ["N", 0.1667, 0.8333, 0.0687], ["N", 0.0, 0.0, 0.0687], ["N", 0.1667, 0.3333, 0.0687], ["N", 0.3333, 0.6667, 0.0687], ["N", 0.3333, 0.1667, 0.0687], ["N", 0.5, 0.5, 0.0687], ["N", 0.6667, 0.8333, 0.0687], ["N", 0.5, 0.0, 0.0687], ["N", 0.6667, 0.3333, 0.0687], ["N", 0.8333, 0.6667, 0.0687], ["N", 0.8333, 0.1667, 0.0687], ["Ga", 0.0, 0.5, 0.1102], ["Ga", 0.1667, 0.8333, 0.1102], ["Ga", 0.0, 0.0, 0.1102], ["Ga", 0.1667, 0.3333, 0.1102], ["Ga", 0.3333, 0.6667, 0.1102], ["Ga", 0.3333, 0.1667, 0.1102], ["Ga", 0.5, 0.5, 0.1102], ["Ga", 0.6667, 0.8333, 0.1102], ["Ga", 0.5, 0.0, 0.1102], ["Ga", 0.6667, 0.3333, 0.1102], ["Ga", 0.8333, 0.6667, 0.1102], ["Ga", 0.8333, 0.1667, 0.1102], ["N", 0.1667, 0.6667, 0.1238], ["N", 0.3333, 1.0, 0.1238], ["N", 0.1667, 0.1667, 0.1238], ["N", 0.3333, 0.5, 0.1238], ["N", 0.5, 0.8333, 0.1238], ["N", 0.5, 0.3333, 0.1238], ["N", 0.6667, 0.6667, 0.1238], ["N", 0.8333, 1.0, 0.1238], ["N", 0.6667, 0.1667, 0.1238], ["N", 0.8333, 0.5, 0.1238], ["N", 0.0, 0.8333, 0.1238], ["N", 1.0, 0.3333, 0.1238], ["Ga", 0.1667, 0.6667, 0.1654], ["Ga", 0.3333, 1.0, 0.1654], ["Ga", 0.1667, 0.1667, 0.1654], ["Ga", 0.3333, 0.5, 0.1654], ["Ga", 0.5, 0.8333, 0.1654], ["Ga", 0.5, 0.3333, 0.1654], ["Ga", 0.6667, 0.6667, 0.1654], ["Ga", 0.8333, 1.0, 0.1654], ["Ga", 0.6667, 0.1667, 0.1654], ["Ga", 0.8333, 0.5, 0.1654], ["Ga", 0.0, 0.8333, 0.1654], ["Ga", 1.0, 0.3333, 0.1654], ["N", 0.0, 0.5, 0.1789], ["N", 0.1667, 0.8333, 0.1789], ["N", 0.0, 0.0, 0.1789], ["N", 0.1667, 0.3333, 0.1789], ["N", 0.3333, 0.6667, 0.1789], ["N", 0.3333, 0.1667, 0.1789], ["N", 0.5, 0.5, 0.1789], ["N", 0.6667, 0.8333, 0.1789], ["N", 0.5, 0.0, 0.1789], ["N", 0.6667, 0.3333, 0.1789], ["N", 0.8333, 0.6667, 0.1789], ["N", 0.8333, 0.1667, 0.1789], ["Ga", 0.0, 0.5, 0.2205], ["Ga", 0.1667, 0.8333, 0.2205], ["Ga", 0.0, 0.0, 0.2205], ["Ga", 0.1667, 0.3333, 0.2205], ["Ga", 0.3333, 0.6667, 0.2205], ["Ga", 0.3333, 0.1667, 0.2205], ["Ga", 0.5, 0.5, 0.2205], ["Ga", 0.6667, 0.8333, 0.2205], ["Ga", 0.5, 0.0, 0.2205], ["Ga", 0.6667, 0.3333, 0.2205], ["Ga", 0.8333, 0.6667, 0.2205], ["Ga", 0.8333, 0.1667, 0.2205], ["N", 0.1667, 0.6667, 0.2341], ["N", 0.3333, 1.0, 0.2341], ["N", 0.1667, 0.1667, 0.2341], ["N", 0.3333, 0.5, 0.2341], ["N", 0.5, 0.8333, 0.2341], ["N", 0.5, 0.3333, 0.2341], ["N", 0.6667, 0.6667, 0.2341], ["N", 0.8333, 1.0, 0.2341], ["N", 0.6667, 0.1667, 0.2341], ["N", 0.8333, 0.5, 0.2341], ["N", 0.0, 0.8333, 0.2341], ["N", 1.0, 0.3333, 0.2341], ["H", 0.3333, 1.0, 0.2557], ["H", 0.1667, 0.1667, 0.2557], ["H", 0.3333, 0.5, 0.2557], ["H", 0.5, 0.8333, 0.2557], ["H", 0.6667, 0.6667, 0.2557], ["H", 0.6667, 0.1667, 0.2557], ["H", 0.8333, 0.5, 0.2557], ["H", 0.0, 0.8333, 0.2557], ["H", 1.0, 0.3333, 0.2557], ["Sc", 0.0257, 0.3708, 0.7763], ["O", 0.1493, 0.9388, 0.8559], ["Y", 0.3233, 0.4774, 0.8788], ["Y", 0.936, 0.4683, 0.7212], ["O", 0.177, 0.3235, 0.7744], ["O", 0.2748, 0.3246, 0.6877], ["Sc", 0.6679, 0.1739, 0.6588], ["Sc", 0.6571, 0.1347, 0.9408], ["Sc", 0.5264, 0.3154, 0.7143], ["O", 0.6481, 0.8438, 0.7377], ["O", 0.025, 0.1298, 0.9068], ["O", 0.7421, 0.0348, 0.9213], ["O", 0.6681, 0.8538, 0.6348], ["O", 0.4821, 0.6821, 0.6864], ["Y", 0.9742, 0.8238, 0.6527], ["O", 0.989, 0.9869, 0.9601], ["Sc", 0.3896, 0.3958, 0.7747], ["O", 0.6129, 0.5057, 0.6927], ["O", 0.5655, 0.4298, 0.7977], ["O", 0.8567, 0.6731, 0.9598], ["O", 0.1654, 0.8278, 0.6357], ["O", 0.0127, 0.5093, 0.6352], ["O", 0.329, 0.6566, 0.6367], ["O", 0.529, 0.6393, 0.9001], ["O", 0.3295, 0.8552, 0.9051], ["O", 0.3528, 0.7408, 0.7518], ["Y", 0.4766, 0.9024, 0.7204], ["O", 0.5203, 0.1387, 0.9117], ["Sc", 0.924, 0.1176, 0.9438], ["O", 0.8355, 0.3425, 0.6811], ["O", 0.9846, 0.0119, 0.6343], ["Sc", 0.3328, 0.9852, 0.9352], ["O", 0.9736, 0.0507, 0.8495], ["Y", 0.9599, 0.843, 0.8267], ["O", 0.1149, 0.7947, 0.8085], ["Sc", 0.9991, 0.8355, 0.9316], ["Sc", 0.8569, 0.5262, 0.9364], ["O", 0.4964, 0.0058, 0.6358], ["Sc", 0.3163, 0.5049, 0.6711], ["O", 0.7079, 0.485, 0.9061], ["Sc", 0.8253, 0.8708, 0.7648], ["O", 0.3537, 0.9573, 0.7823], ["O", 0.9583, 0.9939, 0.7965], ["Sc", 0.1864, 0.7497, 0.772], ["O", 0.8222, 0.1867, 0.9664], ["Sc", 0.6885, 0.6309, 0.8841], ["O", 0.1761, 0.0071, 0.9151], ["O", 0.8315, 0.838, 0.6851], ["O", 0.991, 0.1703, 0.6813], ["Sc", 0.154, 0.67, 0.6627], ["O", 0.3654, 0.6954, 0.9617], ["O", 0.6874, 0.327, 0.631], ["Sc", 0.501, 0.7154, 0.7683], ["Sc", 0.3014, 0.9744, 0.8219], ["Sc", 0.1968, 0.7641, 0.873], ["O", 0.422, 0.0709, 0.7204], ["Sc", 0.7118, 0.5447, 0.7639], ["O", 0.1374, 0.8355, 0.7406], ["Sc", 0.4537, 0.6078, 0.939], ["O", 0.0069, 0.5055, 0.9587], ["O", 0.2936, 0.18, 0.7997], ["O", 0.3448, 0.1686, 0.9592], ["O", 0.5321, 0.497, 0.8531], ["O", 0.5448, 0.5632, 0.7496], ["Sc", 0.44, 0.3056, 0.8326], ["Sc", 0.497, 0.8283, 0.6565], ["Sc", 0.6495, 0.6906, 0.7093], ["O", 0.9718, 0.3036, 0.7373], ["O", 0.1715, 0.3459, 0.6363], ["Sc", 0.5021, 0.0241, 0.8728], ["O", 0.458, 0.1483, 0.847], ["Y", 0.3448, 0.0309, 0.6699], ["O", 0.1415, 0.5013, 0.6849], ["O", 0.752, 0.769, 0.8494], ["O", 0.2002, 0.5911, 0.8792], ["Y", 0.1153, 0.2298, 0.7244], ["O", 0.02, 0.6736, 0.9116], ["O", 0.8327, 0.1681, 0.6358], ["O", 0.244, 0.2789, 0.8474], ["O", 0.5052, 0.4845, 0.9598], ["O", 0.8059, 0.644, 0.6322], ["O", 0.1362, 0.9953, 0.683], ["Y", 0.7532, 0.4821, 0.6642], ["O", 0.3618, 0.8722, 0.8478], ["Y", 0.1879, 0.6309, 0.9295], ["O", 0.4942, 0.0055, 0.9627], ["Sc", 0.1552, 0.1056, 0.8759], ["O", 0.3361, 0.8306, 0.6818], ["Sc", 0.1103, 0.1892, 0.8119], ["O", 0.9449, 0.2352, 0.8079], ["O", 0.6747, 0.0211, 0.8595], ["Sc", 0.6131, 0.6323, 0.8185], ["Y", 0.7857, 0.0283, 0.821], ["O", 0.3269, 0.2851, 0.9023], ["O", 0.355, 0.2737, 0.7395], ["O", 0.843, 0.8048, 0.9053], ["O", 0.0288, 0.546, 0.7645], ["Sc", 0.1594, 0.1737, 0.6588], ["Sc", 0.1984, 0.1878, 0.9352], ["O", 0.7181, 0.4068, 0.7361], ["Y", 0.2766, 0.0561, 0.7546], ["O", 0.6438, 0.9962, 0.6817], ["Sc", 0.8188, 0.9968, 0.6646], ["O", 0.2736, 0.4881, 0.9232], ["O", 0.1733, 0.8353, 0.9591], ["O", 0.1151, 0.2694, 0.9622], ["O", 0.683, 0.3353, 0.9577], ["O", 0.3044, 0.1534, 0.6355], ["O", 0.0252, 0.0142, 0.7395], ["O", 0.6625, 0.8436, 0.7947], ["O", 0.5448, 0.2347, 0.6776], ["O", 0.7952, 0.6989, 0.7937], ["Sc", 0.0013, 0.8514, 0.7159], ["O", 0.4252, 0.5705, 0.7995], ["Sc", 0.9914, 0.3389, 0.6591], ["Y", 0.8133, 0.9652, 0.8853], ["Y", 0.5206, 0.3337, 0.9268], ["O", 0.8211, 0.7215, 0.7374], ["O", 0.9813, 0.664, 0.6847]]}, "definitions": "The barrier for holes is the channel's valence edge less the insulator's, and that for electrons is the insulator's conduction edge less the channel's. By our own rule, the glass's valence edge passes over one filled level for every 20 anions, which in oxides usually puts it 0.2 to 0.7 eV under the highest, and with nitrogen can put it further. Its conduction edge passes over up to as many empty levels that are spread over fewer than ten atoms.", "run_times": ["r²SCAN and HSE06 on the channel's crystal (4 atoms): 11 s on 16 vCPUs (Intel Xeon).", "melt, quench and vibrations of the glass with PET-MAD, 6 runs (100 atoms): 2,417 to 2,823 s each on 4 vCPUs (AMD EPYC).", "r²SCAN relaxation of the glass in the DFT code, 6 runs (100 atoms): 148 to 355 s each on 16 vCPUs (AMD EPYC, Intel Xeon).", "levels of the glass in the DFT code, once with HSE06 and twice with dielectric-dependent PBE0, 6 runs (100 atoms): 226 to 537 s each on 16 vCPUs (AMD EPYC, Intel Xeon).", "melt and quench of the insulator on the channel with PET-MAD, 10 runs (287 atoms): 957 to 1,281 s each on 16 vCPUs (AMD EPYC, Intel Xeon).", "r²SCAN relaxation of the stack in the DFT code, 10 runs (377 atoms): 318 to 1,004 s each on 16 vCPUs (AMD EPYC, Intel Xeon)."]}